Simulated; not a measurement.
{"property": "core-level binding energies and their shifts (XPS)", "surface": "fluorinated monoclinic HfO₂(001), with 7.6 bridging F per nm²", "species": "AsH3 (arsine), adsorbed whole. Its As is bonded to 1 Hf of the surface.", "structure_from": "r²SCAN+rVV10 in our DFT code relaxed it, after a search with a learned potential. It's the lowest structure found in which the adsorbate stays whole, and its reactions, which may lead lower, weren't searched for. In that functional it lies at -0.74 eV from the clean slab and the free adsorbate.", "series": ["Core levels after adsorption of the hydrides of Ge, As, Se and Br on fluorinated monoclinic HfO₂(001), with 7.6 bridging F per nm², changing the element", "Core levels after adsorption of the hydrides of group 15 on fluorinated monoclinic HfO₂(001), with 7.6 bridging F per nm², changing the element", "Core levels after adsorption of AsH3 on monoclinic HfO₂(001), changing how the surface is ended"], "slab": "The slab was cut from the bulk crystal, with 4 trilayers, of which the lowest is held. Water was split on it, at places that were sought with the learned potential PET-MAD and ranked in r²SCAN+rVV10, and each OH was then replaced by F. Its back has the same ending, which is held too. Here its cell has 16 F, 56 O, 32 Hf, As and 3 H in all, on 1.06 nm², which makes 0.95 of the added species per nm². A form in which half of the F have changed places with O is lower by about 0.01 eV for each F. The clean face is metastable, as a rearranged form of a slab of 104 atoms lies about 0.2 eV lower in r²SCAN+rVV10.", "definition": "A binding energy is the energy that takes one electron out of that atom's core shell, with the other electrons relaxed and the nuclei held, as in the main line of an X-ray photoelectron spectrum (XPS). It counts from the clean face's vacuum level, with the substrate's own lines held where they are on the clean face, as spectra are aligned in practice. A measured spectrum counts from the sample's Fermi level, and so lies several eV lower, so it's the distances between the lines here, the substrate's included, that compare with one. A shift is this line less the other, so that a positive one is a higher binding energy. Its initial-state part is the change in the depth of the shell's Kohn–Sham level without a hole, and its final-state part is the rest, which is negative where the hole is better screened. Satellites, multiplets and vibrations are left out.", "method": "Plane-wave PAW DFT in VASP 6.6.1, in r²SCAN, HSE06 and PBEsol, all on that one structure, with a cutoff of 450 eV, real-space projectors, Gaussian smearing of 0.05 eV, the Γ point, and the Coulomb kernel cut off across the vacuum. The PAW files are F, O, Hf_sv_GW, As_GW and H. Each energy is the difference of two self-consistent total energies, with and without the hole (ΔSCF). The hole is spherical and has no spin, and the rest of the core is frozen. The runs have no spin. The electron leaves the slab. Our own classical correction turns the thin slab, with a hole in every cell, into a thick solid with one hole. It treats the hole as a charge in a layered dielectric (after Komsa and Pasquarello, Phys. Rev. Lett. 110, 095505, 2013), whose permittivity is the slab's own answer to a field in r²SCAN. With a hole the bands' fillings are held, with few or no empty bands, so VASP's warnings of too few bands and of their order are expected. The energy is minimised until a step gains under 3 meV, or for at most 16 steps (twice, if those still gain over 30), in PBEsol from the ground state's orbitals, and then in each other functional from the last one's. That aims at the state which grows out of the ground state, though where the hole pulls an empty level down, electrons can drift into it. Charges are Bader's, from critic2, and count the hole's own. They're only a rough guide to a shift, since a hole makes its atom's basin swell, and the border between two atoms of one element moves easily. So a species' gain of Bader electrons overstates what the hole draws from the slab, most of all where its atom is bonded to the surface. A bond here is a distance within about 0.4 Å of the sum of two covalent radii.", "scale": "The calculation gives only differences, so each functional is made to match one measured line of each element, which no shift depends on: As 3d5/2 at 41.7 eV from the Fermi level in arsenic (as given by the X-Ray Data Booklet), with HSE06 made to match r²SCAN on AsH3 gas instead; Hf 4f7/2 at 14.2 eV from the Fermi level in hafnium (as given by the X-Ray Data Booklet), with HSE06 made to match r²SCAN on HfCl4 gas instead; O 1s at 539.9 eV in H2O gas (as given by Ozaki et al., 2016). ", "known_errors": "Our lab check was on OH, water and small molecules on oxides, half of them on TiO₂. r²SCAN missed 14 measured shifts between two lines of one element in one sample by 0.30 eV on average, or 11% of their mean size (HSE06 by 0.31 eV and PBEsol by 0.29 eV), and by 1.1 at most, and had the right sign in 14 of the 14 of 0.2 eV or more. It missed 4 distances between lines of unlike elements by 0.34 eV on average, or 0.16% (HSE06 by 0.26 eV and PBEsol by 0.53 eV), and by 0.5 at most. That met our own marks. It had no case like this one, with such a species on this sort of substrate, so these values' errors may be larger. A transition metal's own line in a compound is less sure: r²SCAN missed 6 measured shifts of Ti, Cr, Fe and Co between gases by 0.45 eV on average, or 18% (HSE06 by 0.30 eV). The scale of As and Hf is set in a metallic crystal, and carries over to other materials less well. On such scales r²SCAN's binding energies of gases were off from measurements by -0.1 to +0.1 eV for Sn, -1.2 to -0.3 eV for Ti, -1.1 to -0.3 eV for Cr, +0.3 to +0.4 eV for Fe and +0.2 to +0.9 eV for Co (at most 0.3%), and no other element was tested. A distance between such a line and another element's has that error too, and shifts between like compounds should be surer. On the molecules by which we chose the PAW files, r²SCAN's shifts differed on average from those of all-electron PySCF, whose whole core relaxes, by 0.07 eV for As (3%; 3 molecules; 0.03 eV in the final-state part alone), 0.04 eV for Hf (2%; 3 molecules; 0.25 eV in the final-state part alone) and 0.03 eV for O (2%; 8 molecules; 0.05 eV in the final-state part alone). In tests on a few insulators and semiconductors, a line moved by 0.03 eV on average and 0.16 at most with the holes twice as far apart, at the same coverage (21 holes, in PBEsol); by 0.03 eV on average and 0.10 at most with a thicker slab (9 holes, in PBEsol); by 0.01 eV on average and 0.08 at most with a finer k-mesh (15 holes, in PBEsol); by 0.03 eV on average and 0.13 at most with a cutoff of 600 eV and exact projectors (9 holes, in r²SCAN). Between our thin slabs of one compound, the distance of the substrate's own lines from each other varies by up to about 0.4 eV (0.7 in SrTiO₃). No shift of a surface species from a free molecule was checked against measurements, and such a one also has the error of the face's vacuum level. The lines are for this coverage, and include the field of the species in the other cells. In three PBEsol tests outside metals, a quarter of the coverage moved a line by 0.14 to 0.37 eV, or 14 to 27% of the species' change to the vacuum level. A line also depends on its structure: bonds 0.02 Å shorter moved one molecule's Hf 4f by 0.22 eV.", "substrate": {"about": "Its own lines are of a hole on one atom near the clean slab's middle, which is only 5 Å under its outermost atoms, moved by their initial-state shifts to the mean of that element's atoms there.", "binding_energy_eV": {"Hf 4f7/2": {"r²SCAN": 22.56, "HSE06": 22.59, "PBEsol": 22.15}, "O 1s": {"r²SCAN": 536.44, "HSE06": 536.48, "PBEsol": 536.52}}, "standard_deviation_of_those_atoms'_levels_in_r²SCAN_eV": {"Hf": 0.04, "O": 0.17}, "electronic_permittivity_in_the_slab's_middle_in_r²SCAN": 4.3, "change_of_the_vacuum_level_from_the_clean_face's_in_r²SCAN_eV": -0.64}, "lines": [{"line": "As 3d5/2", "atom": "As1", "which_is": "As in AsH3, bonded to 3 H, and to Hf of the surface", "atoms_like_it_with_itself": 1, "bond_lengths_ang": {"H": [1.5, 1.5, 1.5], "surface Hf": [2.94]}, "height_over_the_clean_face's_outermost_heavy_atom_ang": 1.6, "binding_energy_eV": {"r²SCAN": 48.93, "HSE06": 48.99, "PBEsol": 48.8}, "shifts": [{"from": "free AsH3's As bonded to 3 H", "eV": {"r²SCAN": -0.02, "HSE06": 0.04, "PBEsol": -0.1}, "initial-state_part_in_r²SCAN_eV": 1.44, "final-state_part_in_r²SCAN_eV": -1.46}], "in_r²SCAN": {"bader_charge_without_and_with_the_hole_e": [0.71, 0.52], "species'_gain_of_bader_electrons_with_the_hole": 0.17, "correction_for_the_hole's_images_already_included_eV": 3.4}}, {"line": "Hf 4f7/2", "atom": "Hf2", "which_is": "surface Hf bonded to 4 O and 2 F, and to As of the species", "atoms_like_it_with_itself": 1, "bond_lengths_ang": {"O": [1.94, 2.04, 2.13, 2.22], "F": [2.1, 2.16], "species As": [2.94]}, "height_over_the_clean_face's_outermost_heavy_atom_ang": -1.0, "binding_energy_eV": {"r²SCAN": 22.58, "HSE06": 22.59, "PBEsol": 22.18}, "shifts": [{"from": "the substrate's own line", "eV": {"r²SCAN": 0.02, "HSE06": 0.01, "PBEsol": 0.03}, "initial-state_part_in_r²SCAN_eV": -0.17, "final-state_part_in_r²SCAN_eV": 0.19}], "in_r²SCAN": {"bader_charge_without_and_with_the_hole_e": [2.61, 2.74], "correction_for_the_hole's_images_already_included_eV": 2.95}}], "agreement_of_the_functionals": {"shifts_whose_sign_they_agree_on": 0, "shifts_whose_sign_they_disagree_on": 0, "other_shifts_within_0.1_eV_of_zero_in_one_or_more": 2, "their_mean_span": "0.08 eV, where the shifts are nearly zero"}, "clean_face's_top_atoms'_binding_energies_in_r²SCAN_eV": ["Hf bonded to 4 O and 2 F, 1.1 Å deep: 22.73", "Hf bonded to 5 O and 2 F, 1.4 Å deep: 22.87"], "structure": {"about": "In Å, with z along the outward normal. The atoms with lines are numbered, and the rest of the species and the slab's nearest atoms follow.", "cell_ang": [[10.179, 0.0, 0.0], [0.0, 10.368, 0.0], [0.0, 0.0, 24.0]], "atoms": ["As1 0.00 0.00 0.00", "Hf2 -1.16 -0.71 -2.61", "H 1.17 -0.67 0.67", "H 0.45 1.42 0.22", "H -0.96 -0.05 1.16", "O -2.51 0.40 -1.79", "O 0.18 0.67 -3.31", "F -2.15 -2.21 -1.53", "O -1.70 -2.24 -4.00", "F 0.50 -2.05 -2.26", "O -2.17 0.30 -4.31", "F 0.50 3.21 -2.19", "O 2.68 0.41 -1.78", "F 2.94 -2.20 -1.57", "Hf -3.23 1.78 -2.97", "Hf -3.19 -3.40 -2.94", "Hf -0.59 1.39 -5.23", "F 2.96 2.98 -1.58", "F -2.12 2.96 -1.58", "Hf -2.81 -1.23 -5.65", "Hf 1.88 1.77 -2.96"]}, "run_times": ["the ground state of a slab in VASP, in PBEsol and then r²SCAN and then HSE06, with its answer to a field (108 atoms): 2,012 s on 16 vCPUs (AMD EPYC).", "a core hole of a slab in VASP, in PBEsol and then r²SCAN and then HSE06, 2 runs (108 atoms): 1,076 to 1,181 s each on 16 vCPUs (AMD EPYC)."]}